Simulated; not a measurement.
{"formula": "NiGeTeO6", "space_group": "P-31c", "property": "infrared spectrum", "method": {"name": "r²SCAN+U (U = 2.4 eV on Ni), from the harmonic vibrations at Γ and the Born charges, with those charges from Berry phases, and with the electronic permittivity in HSE06", "program": "dft", "known_error": "In our tests of r²SCAN on 200 measured infrared and Raman lines of 41 crystals, half of the frequencies were within 1.6% and nine in ten within 7%, soft ones worst, but no intensity was compared with a measurement; none of those tests was on a magnet."}, "notes": ["In our tests HSE06's electronic permittivity was 5% below the measured one in MnO, and 7 to 25% below PBEsol+U's in four oxides.", "By symmetry, the optical modes are 3A1g + 8Eg, seen in Raman spectra alone; 5A2u + 9Eu, seen in infrared spectra alone; and 4A1u + 5A2g, seen in neither.", "Only a few kinds of bond are examined in naming a mode's motion, so it may also stretch others.", "The lines are at their harmonic, transverse frequencies. Stability away from Γ wasn't calculated. Intensities are areas, averaged over directions and for a mole of the formula as it's written. A relative one has the largest as 100, and is null where symmetry forbids the line. Brackets give the direction of the field that is absorbed. Only the main shares of the kinetic energy are given.", "The values leave out spin–orbit coupling.", "The remaining notes are on the crystal's structure and ground state.", "In our tests on oxides of divalent Mn or Ni, the gap in r²SCAN with a U was mostly too narrow, by up to 1.8 eV.", "r²SCAN+U can choose the wrong magnetic order, or give one to a crystal that really has none."], "structure": {"cell": {"a": 4.97, "c": 8.908}, "sites": [["Ni", "2b", 0, 0, 0], ["Ge", "2c", "1/3", "2/3", 0.25], ["Te", "2d", "2/3", "1/3", 0.25], ["O", "12i", 0.005, 0.3579, 0.1335]], "relaxed_in": "r²SCAN+U (U = 2.4 eV on Ni)", "starting_structure": "a calculated one from the Alexandria database"}, "values": {"infrared_active_lines": 14, "strongest_line_cm-1": 549, "its_intensity_km_per_mol": 2173, "total_intensity_km_per_mol": 5668, "highest_polar_longitudinal_frequency_cm-1": 757, "lines": [{"frequency_cm-1": 89, "symmetry": "Eg", "relative_intensity": null, "raman_active": true, "kinetic_energy": "Te 45%, O 28%, Ge 27%"}, {"frequency_cm-1": 143, "symmetry": "A2g", "relative_intensity": null, "raman_active": false, "kinetic_energy": "Te 82%"}, {"frequency_cm-1": 161, "symmetry": "A2g", "relative_intensity": null, "raman_active": false, "kinetic_energy": "Ge 76%, O 21%"}, {"frequency_cm-1": 167, "symmetry": "A2u (∥ c)", "relative_intensity": 0, "raman_active": false, "kinetic_energy": "Ge 54%, Te 41%"}, {"frequency_cm-1": 174, "symmetry": "Eu (⊥ c)", "relative_intensity": 0, "raman_active": false, "kinetic_energy": "Ni 93%"}, {"frequency_cm-1": 189, "symmetry": "A2u (∥ c)", "relative_intensity": 10, "raman_active": false, "kinetic_energy": "Ni 79%, O 16%"}, {"frequency_cm-1": 201, "symmetry": "Eu (⊥ c)", "relative_intensity": 4, "raman_active": false, "kinetic_energy": "Ni 83%"}, {"frequency_cm-1": 217, "symmetry": "A1u", "relative_intensity": null, "raman_active": false, "kinetic_energy": "Ni 98%"}, {"frequency_cm-1": 262, "symmetry": "Eu (⊥ c)", "relative_intensity": 0, "raman_active": false, "kinetic_energy": "O 92%"}, {"frequency_cm-1": 309, "symmetry": "Eg", "relative_intensity": null, "raman_active": true, "kinetic_energy": "O 81%"}, {"frequency_cm-1": 317, "symmetry": "A2u (∥ c)", "relative_intensity": 0, "raman_active": false, "kinetic_energy": "O 86%"}, {"frequency_cm-1": 350, "symmetry": "Eu (⊥ c)", "relative_intensity": 62, "raman_active": false, "kinetic_energy": "O 74%, Ge 25%"}, {"frequency_cm-1": 356, "symmetry": "A2g", "relative_intensity": null, "raman_active": false, "kinetic_energy": "O 96%"}, {"frequency_cm-1": 364, "symmetry": "Eu (⊥ c)", "relative_intensity": 2, "raman_active": false, "kinetic_energy": "Te 39%, Ge 39%, O 19%"}, {"frequency_cm-1": 367, "symmetry": "Eg", "relative_intensity": null, "raman_active": true, "kinetic_energy": "Ge 56%, O 31%"}, {"frequency_cm-1": 378, "symmetry": "Eg", "relative_intensity": null, "raman_active": true, "kinetic_energy": "O 77%, Te 23%"}, {"frequency_cm-1": 397, "symmetry": "A1u", "relative_intensity": null, "raman_active": false, "kinetic_energy": "O 99%"}, {"frequency_cm-1": 431, "symmetry": "A1g", "relative_intensity": null, "raman_active": true, "kinetic_energy": "O 100%"}, {"frequency_cm-1": 489, "symmetry": "Eg", "relative_intensity": null, "raman_active": true, "kinetic_energy": "O 97%", "motion": "stretches Ge–O"}, {"frequency_cm-1": 494, "symmetry": "Eu (⊥ c)", "relative_intensity": 24, "raman_active": false, "kinetic_energy": "O 96%", "motion": "stretches Ge–O"}, {"frequency_cm-1": 549, "symmetry": "Eu (⊥ c)", "relative_intensity": 100, "raman_active": false, "kinetic_energy": "O 89%", "motion": "stretches Ge–O and Te–O"}, {"frequency_cm-1": 554, "symmetry": "A2u (∥ c)", "relative_intensity": 35, "raman_active": false, "kinetic_energy": "O 77%, Ge 16%", "motion": "stretches Ge–O"}, {"frequency_cm-1": 567, "symmetry": "Eg", "relative_intensity": null, "raman_active": true, "kinetic_energy": "O 91%", "motion": "stretches Ge–O"}, {"frequency_cm-1": 582, "symmetry": "A2g", "relative_intensity": null, "raman_active": false, "kinetic_energy": "O 93%", "motion": "stretches Ge–O"}, {"frequency_cm-1": 610, "symmetry": "Eg", "relative_intensity": null, "raman_active": true, "kinetic_energy": "O 99%", "motion": "stretches Te–O"}, {"frequency_cm-1": 626, "symmetry": "Eu (⊥ c)", "relative_intensity": 0, "raman_active": false, "kinetic_energy": "O 100%", "motion": "stretches Te–O"}, {"frequency_cm-1": 650, "symmetry": "A2u (∥ c)", "relative_intensity": 17, "raman_active": false, "kinetic_energy": "O 89%", "motion": "stretches Te–O"}, {"frequency_cm-1": 654, "symmetry": "A1g", "relative_intensity": null, "raman_active": true, "kinetic_energy": "O 100%", "motion": "stretches Ge–O"}, {"frequency_cm-1": 661, "symmetry": "A1u", "relative_intensity": null, "raman_active": false, "kinetic_energy": "O 99%", "motion": "stretches Ge–O"}, {"frequency_cm-1": 702, "symmetry": "Eg", "relative_intensity": null, "raman_active": true, "kinetic_energy": "O 95%", "motion": "stretches Te–O"}, {"frequency_cm-1": 703, "symmetry": "A1u", "relative_intensity": null, "raman_active": false, "kinetic_energy": "O 100%", "motion": "stretches Te–O"}, {"frequency_cm-1": 707, "symmetry": "A1g", "relative_intensity": null, "raman_active": true, "kinetic_energy": "O 100%", "motion": "stretches Te–O"}, {"frequency_cm-1": 713, "symmetry": "Eu (⊥ c)", "relative_intensity": 7, "raman_active": false, "kinetic_energy": "O 96%", "motion": "stretches Te–O"}, {"frequency_cm-1": 744, "symmetry": "A2g", "relative_intensity": null, "raman_active": false, "kinetic_energy": "O 79%", "motion": "stretches Te–O"}]}, "ground_state": {"method": "r²SCAN+U", "program": "dft", "energy_above_hull_meV_per_atom": 18, "magnetic_order": "antiferromagnetic"}, "notes_on_the_results": {"notes": ["The Born charges, as means over directions and each element's atoms, are 2.44 for Ni, 3.87 for Ge, 4.94 for Te and −1.88 for O. A line's dipole needn't follow from the mean Born charges, since their principal values run from 2.75 to 4.44 for Ge and from −2.31 to −1.14 for O."]}, "run_times": {"this_property": ["r²SCAN+U finite-difference Γ-point phonons with their ground state (18 atoms, 75 k-points, spin-polarised): 2.2 min on 16 vCPUs (AMD EPYC).", "r²SCAN+U single point with Berry-phase polarisation (18 atoms, 75 k-points, spin-polarised): 17 s on 4 vCPUs (AMD EPYC).", "r²SCAN+U single point with Berry-phase polarisation, 9 runs (18 atoms, 75 k-points, spin-polarised): 12 to 23 s each on 16 vCPUs (AMD EPYC), summing to 2.9 min.", "HSE06 single point (18 atoms, 18 k-points, spin-polarised): 25 s on 16 vCPUs (AMD EPYC).", "HSE06 DFPT permittivity and Born charges with their ground state (18 atoms, 18 k-points, further k-points of its own for the field's response, spin-polarised): 3.8 min on 16 vCPUs (AMD EPYC).", "Together these used 2.5 vCPU-hours."]}}